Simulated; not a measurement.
{"formula": "YNiSn", "space_group": "P-62m", "property": "surface energy and work function", "of": {"face": "(1 0 -1 0)", "termination": "half a plane of YNiSn, with Sn at 1.61 Å beneath it as cut"}, "method": {"name": "r²SCAN on a slab", "program": "dft", "known_error": "In our r²SCAN tests, work functions were 0.2 eV too low on average and up to 0.7 (37 faces of 16 crystals), and five elements' mean surface energies within 21% of measurement; compounds' are untested."}, "notes": ["The slab has no spin, so any moment that Ni would take up at the face is left out.", "The surface stress is rough: in our test on one face of a metal, it went from 0.8 to 1.9 N/m with the mesh and the thickness.", "The cut leaves half of one plane on each side, and a face that ends in a whole plane can have very different values.", "The cut breaks 14.1 Y–Ni (2.95 Å), 14.1 Y–Sn (3.25 Å), 10.5 Ni–Sn (2.70 to 2.74 Å) and 7.0 Sn–Sn (3.21 Å) bonds per nm², for the two new faces together.", "The slab is bare and stoichiometric. A learned potential (PET-OMat) chose its cut and starting positions, from which r²SCAN relaxed it. A reconstruction may have been missed, and no other thickness was tried.", "The values leave out spin–orbit coupling."], "values": {"surface_energy_J_per_m2": 1.38, "work_function_eV": 3.88, "tensile_surface_stress_averaged_over_directions_N_per_m": 1.2, "outer_atoms_move_out_from_slab_middle_A": {"Sn": 0.12, "Ni": -0.29, "Y": -0.21}}, "structure": {"cell": {"a": 7.243, "c": 3.93}, "sites": [["Y", "3f", 0.4078, 0, 0], ["Ni", "1a", 0, 0, 0], ["Ni", "2d", "1/3", "2/3", 0.5], ["Sn", "3g", 0.7442, 0, 0.5]], "relaxed_in": "r²SCAN", "starting_structure": "a calculated one from the Materials Cloud three-dimensional crystals database, as copied in the data set Massive Atomic Diversity", "slab": {"atoms": 36, "thickness_A": 12.5, "surface_cell": {"a": 3.93, "b": 14.49, "gamma": 90.0}}}, "ground_state": {"method": "r²SCAN", "program": "dft", "energy_above_hull_meV_per_atom": 25, "magnetic_order": "none"}, "notes_on_the_results": {"notes": ["Another cut of this face gives 1.37 J/m², as the mean of its two sides.", "The remaining notes are on the crystal's structure and ground state.", "The crystal lies 25 meV per atom above another structure of this formula, a measured one (COD 1523634) in space group Pnma."]}, "run_times": {"this_property": ["The learned potential PET-OMat, first guess at the structure, which DFT may not use (9 atoms): 11 s on 4 vCPUs (AMD EPYC).", "The learned potential PET-OMat, screening and relaxations of candidate slabs, 3 runs (at most 112 atoms): from 17 s (1 face) to 3.7 min (10 faces) on 16 vCPUs, summing to 4.7 min.", "r²SCAN relaxation in a fixed cell, 4 runs (cell with vacuum, 5 steps): from 35 s (27 atoms, 25 k-points) to 73 s (36 atoms, 30 k-points) on 16 vCPUs, summing to 3.1 min.", "r²SCAN single point, 5 runs: from 27 s (18 atoms, 112 k-points, cell with vacuum) to 1.8 min (18 atoms, 616 k-points) on 16 vCPUs, summing to 4.3 min.", "r²SCAN single point, 3 runs (9 atoms): from 42 s (1,088 k-points) to 2.8 min (1,232 k-points) on 4 vCPUs (Intel Xeon), summing to 6.2 min.", "Together these used 3.7 vCPU-hours.", "These runs were for 4 cuts of its faces together."]}}